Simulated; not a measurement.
{"formula": "CrF5", "space_group": "P2_1", "property": "band gap", "method": {"name": "HSE06, without phonons or spin–orbit coupling", "program": "dft", "known_error": "In our tests on 44 magnetic insulators of 3d metals, HSE06 missed the measured gap, mostly an edge of absorption, by 0.7 eV on average, and was usually too wide."}, "notes": ["Whether the gap is direct is judged in the zone of the magnetic cell, which is twice as large as the crystal's primitive cell and folds its bands.", "Excitations within a partly filled d shell can absorb light far below this gap.", "The remaining notes are on the crystal's structure and ground state.", "r²SCAN+U+rVV10 can choose the wrong magnetic order, or give one to a crystal that really has none."], "caution": "The crystal's structure or ground state is in some doubt; see the notes after the results.", "structure": {"cell": {"a": 5.223, "b": 8.673, "c": 6.75, "beta": 94.22}, "sites": [["Cr", "2a", 0.1818, 0, 0.0557], ["Cr", "2a", 0.2808, 0.4061, 0.5844], ["F", "2a", 0.1506, 0.1325, 0.2385], ["F", "2a", 0.2005, 0.8312, 0.932], ["F", "2a", 0.0213, 0.5873, 0.1196], ["F", "2a", 0.117, 0.405, 0.8346], ["F", "2a", 0.4357, 0.4069, 0.3699], ["F", "2a", 0.4491, 0.0832, 0.9714], ["F", "2a", 0.3912, 0.8907, 0.2601], ["F", "2a", 0.015, 0.9153, 0.5412], ["F", "2a", 0.2855, 0.2123, 0.615], ["F", "2a", 0.317, 0.5985, 0.628]], "relaxed_in": "r²SCAN+U+rVV10 (U = 1 eV on Cr)", "starting_structure": "a guess, made by putting other elements into another crystal's structure, and relaxing or resizing it with learned potentials"}, "values": {"band_gap_eV": 3.02, "gap_type": "direct", "least_direct_gap_eV": 3.02, "sizes_of_the_largest_moments_within_atomic_spheres_μB": {"Cr": 0.83}}, "ground_state": {"method": "r²SCAN+U+rVV10", "program": "dft", "energy_above_hull_meV_per_atom": 0, "band_gap_eV": 1.01, "magnetic_order": "antiferromagnetic"}, "notes_on_the_results": {"notes": ["The remaining notes are on the crystal's structure and ground state.", "The crystal's relaxation moved far from the starting structure."]}, "run_times": {"this_property": ["HSE06 single point with band energies (48 atoms, 16 k-points, bands at 5 k-points, spin-polarised): 2.0 min on 32 vCPUs (AMD EPYC)."]}}